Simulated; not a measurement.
{"subject": "Segregation of Hf to the coincidence interface of Cu(111) with Al-terminated α-Al2O3(0001)", "series": ["Guests at the coincidence interface of Cu(111) with Al-terminated α-Al2O3(0001), in which the guest changes", "Hf at the interfaces of Cu (fcc), in which the other material or the faces that meet changes"], "method": "Plane-wave PAW r²SCAN, at a cutoff of 540 eV, with no spin–orbit coupling, zero-point energy or entropy. The periodic cell has 175 sites and one guest for every 0.72 nm² of the interface, 9.1 Å from its images. Its size is fixed, and its second interface, whose atoms are held, is 15.0 Å away across the Cu. The learned potential PET-MAD proposed forms at the interface from 23 starts. r²SCAN relaxed 5 of those forms, mostly the likeliest to be lowest. The perfect crystal, in a cell of 108 sites, was searched likewise. The starts had the guest both on sites and in holes, and an atom that it replaces goes to the perfect crystal. A guest beside a vacancy wasn't tried, and a large one may lie lower there. Nor was it tried on the sites of the Al2O3 or inside that, where it may lie lower. Relaxations ran to 0.015 eV/Å, looser than the program's default, on 6 k-points with a Gaussian smearing of 0.25 eV. Each energy is a single point on 33 k-points, at a smearing of 0.15 eV, with a search for lower electronic states, extrapolated to no smearing. In those the program solves a few k-points and interpolates to the rest, which isn't its default, and the search's trials take a coarser mesh. The other cells' meshes are about as dense. The other methods are such single points on r²SCAN's lowest structures, scaled to their own volume of Cu: PBEsol (510 eV, lengths × 0.9964) and RPBE (510 eV, lengths × 1.0269). Neighbours are an element's atoms up to 1.25 times as far as its nearest. A segregation energy is a form's energy less that of the guest's lowest form in the perfect crystal, so a negative one means that the interface binds it. Whether the guest would dissolve or precipitate isn't tested.", "known_errors": "In our tests on 6 cases at interfaces, twice the area moved the lowest segregation energy by 0.04 eV on average (8% of the mean size, and at most 0.11 eV), and the change in the work of separation by 0.07 eV on average (8% of the mean size, and at most 0.18 eV). Harder searches on other potentials found a form over 0.05 eV lower, in the bulk or at the interface, in none of 20 random cases, and on the faces in 4 of 20. None of those tests had a compound wire or SiO2. ", "lab_check": "Too few measurements could be compared to pass or fail our segregation energies at interfaces. Against the only one, a loosely measured enthalpy at Al's interface with Al₂O₃, r²SCAN bound the guest too weakly, by 57% of the measured size.", "clean_interface": {"method": "r²SCAN", "surface_cells_of_wire_and_partner": [13, 4], "angle_between_their_shortest_lattice_vectors_deg": 13.9, "wire_strain_percent": 0, "partner_principal_strains_percent": [-4.2, -4.2], "wire_thickness_A": 15.0, "partner_thickness_A": 10.1, "wire_atoms_in_a_full_layer": 13, "wire_atoms_added_at_the_interface": 4, "wires_outer_layers": [{"atoms": 4, "spacing_from_the_partners_first_layer_A": 0.79}, {"atoms": 13, "spacing_from_the_partners_first_layer_A": 2.64}], "pairs_across_the_interface": {"Cu-Al": {"shortest_A": 2.63, "within_3.04_A": {"pairs_per_nm2": 30.6, "mean_A": 2.77}}, "Cu-O": {"shortest_A": 2.0, "within_2.38_A": {"pairs_per_nm2": 16.7, "mean_A": 2.08}}}, "work_of_separation_J_m2": 1.68, "parted_face": "The faces keep the interface's own arrangement or number of atoms, so they aren't both perfect.", "work_of_adhesion_against_a_perfect_face_J_m2": 1.05, "work_of_parting_one_layer_within_the_wire_J_m2": 2.94, "found_by": "learned potentials' searches over translations and the number of the wire's atoms, with the lowest forms relaxed in r²SCAN. The orientation and termination were chosen, and the interface was kept sharp.", "works_between_the_materials": "They're of this form in a slab with the oxide's far face bare, since a second interface raises them."}, "in_the_perfect_crystal": [{"form": "in place of Cu", "r²SCAN": {"site_without_the_guest": {"neighbours": "12 Cu at a mean 2.53 Å", "Voronoi_volume_A3": 11.4}, "guest_to_neighbours_A": {"Cu": [2.62, 2.62, 2.62, 2.62, 2.62, 2.62, 2.62, 2.62, 2.62, 2.62, 2.62, 2.62]}, "guest_Voronoi_volume_A3": 12.7, "largest_move_of_the_host_A": 0.09, "guest_Bader_charge_e": 1.55}}], "at_the_interface": [{"form": "in place of Cu, 0.3 Å from the plane, towards the Al2O3", "such_places_per_nm2": 4.17, "r²SCAN": {"site_without_the_guest": {"neighbours": "3 O at a mean 2.09 Å, 3 Cu at a mean 2.42 Å and 4 Al at a mean 2.76 Å", "Voronoi_volume_A3": 11.8}, "guest_to_neighbours_A": {"O": [2.04, 2.05, 2.05], "Cu": [2.42, 2.74, 2.79]}, "guest_Voronoi_volume_A3": 12.8, "largest_move_of_the_host_A": 0.38, "guest_Bader_charge_e": 2.14}}, {"form": "in place of Cu, 0.2 Å from the plane (the roomiest site)", "such_places_per_nm2": 1.39, "r²SCAN": {"site_without_the_guest": {"neighbours": "9 Cu at a mean 2.55 Å", "Voronoi_volume_A3": 14.7}, "guest_off_that_site_A": 1.27, "guest_to_neighbours_A": {"O": [2.23, 2.23, 2.23], "Cu": [2.86, 2.86, 2.86, 2.86, 2.86, 2.87, 2.87, 2.87, 2.87], "Al": [2.93, 2.99, 2.99, 3.0]}, "guest_Voronoi_volume_A3": 14.0, "largest_move_of_the_host_A": 0.33, "guest_Bader_charge_e": 1.99, "segregation_energy_eV": -2.18}}, {"form": "in place of Cu, 0.3 Å from the plane, towards the Al2O3 (the tightest site)", "such_places_per_nm2": 1.39, "r²SCAN": {"site_without_the_guest": {"neighbours": "3 O at a mean 2.07 Å, 3 Cu at a mean 2.39 Å and 4 Al at a mean 2.75 Å", "Voronoi_volume_A3": 11.4}, "guest_to_neighbours_A": {"O": [2.03, 2.03, 2.03], "Cu": [2.58, 2.58, 2.59]}, "guest_Voronoi_volume_A3": 12.7, "largest_move_of_the_host_A": 0.21, "guest_Bader_charge_e": 2.14, "segregation_energy_eV": -2.04}}, {"form": "interstitial, on the plane", "such_places_per_nm2": 1.39, "r²SCAN": {"nearest_site_of_the_clean_cell_A": 1.57, "guest_to_neighbours_A": {"Cu": [2.4, 2.84, 2.84, 2.84, 2.94, 2.95, 2.96], "Al": [2.77, 2.91, 2.91, 2.91]}, "guest_Voronoi_volume_A3": 12.6, "largest_move_of_the_host_A": 0.83, "guest_Bader_charge_e": 1.98, "segregation_energy_eV": -1.18}}, {"form": "interstitial, 0.2 Å from the plane, towards the Al2O3", "such_places_per_nm2": 4.17, "r²SCAN": {"nearest_site_of_the_clean_cell_A": 2.09, "guest_to_neighbours_A": {"O": [2.11, 2.14], "Cu": [2.49, 2.51, 2.68, 2.7, 2.74, 2.81, 2.84], "Al": [2.74, 2.87, 2.91, 2.94]}, "guest_Voronoi_volume_A3": 11.7, "largest_move_of_the_host_A": 0.46, "guest_Bader_charge_e": 1.93, "segregation_energy_eV": -1.04}}], "cohesion": {"method": "The cell is parted between its two materials by 13 Å of vacuum, with a dipole correction, and relaxed. The change in the work of separation is the guest's energy on the faces less that in its lowest form at the interface (Rice and Wang's measure), so a positive one strengthens it and a negative one embrittles it. This is ideal brittle parting, with no plasticity, and it matters only as far as the guest gathers there. r²SCAN relaxed 4 of the potential's forms on the faces. The two materials stay joined at the cell's second interface.", "lab_check": "This sort missed its lab check, of the sign of a guest's effect on adhesion. With the guest in the lowest form that counted on either face, r²SCAN (in some cases r²SCAN+rVV10) had the right sign in 12 of 13 cases where it lowers a measured adhesion, and in 6 of 11 where it raises one (3 of 11 before we found values on oxides' faces unsound, and stopped counting them). With the guest kept on the wire's face those were 9 of 13 and 9 of 11. Most of the measurements are loose, and a bare face can be far more reactive than a real one.", "doubts": ["Some of these results are doubtful; see the notes after them."], "with_the_guest_on_the_face_of_the_wire": {"form": "in place of Cu, 1.4 Å beneath the outermost plane of the face of Cu, which is only of adatoms", "r²SCAN": {"site_without_the_guest": {"neighbours": "10 Cu at a mean 2.53 Å", "Voronoi_volume_A3": 14.6}, "guest_off_that_site_A": 0.5, "guest_to_neighbours_A": {"Cu": [2.67, 2.69, 2.69, 2.7, 2.7, 2.7, 2.73, 2.75, 2.81, 2.82, 2.91, 2.92, 2.93]}, "guest_Voronoi_volume_A3": 17.7, "largest_move_of_the_host_A": 1.82, "guest_Bader_charge_e": 1.64, "change_in_work_function_eV": -0.1, "segregation_energy_eV": -0.88}, "at_this_coverage": {"r²SCAN": {"J_m2": 0.31, "percent_of_the_clean_work": 18.3}}}, "with_the_guest_on_the_face_of_the_other_material": "No value is given. In this cell a guest there can trade electrons with the wire, through the second interface, which it couldn't once they were parted. ", "notes_on_the_results": {"doubts": ["Relaxed again without the guest, the host of the form on the Cu ends in another form, 0.48 eV below the clean parted cell in r²SCAN. The guest's energies there count from that host. If it takes that form only once the guest has gone, they're too high by as much.", "So its faces are metastable, and the value of a guest that disturbs them is unsure by up to about 0.6 eV."]}}, "structure": {"about": "The lowest form at the interface, relaxed in r²SCAN, in Å, from the guest outwards. The interface is normal to z.", "cell": [[8.849, 2.19, 0.0], [-6.321, 6.569, 0.0], [0.0, 0.0, 25.072]], "atoms": "Hf 0.00 0.00 0.00; O 1.39 0.39 1.44; O -0.40 -1.38 1.46; O -1.04 1.05 1.42; Cu -0.55 0.29 -2.34; Cu 0.83 -1.94 -1.74; Cu 2.09 0.30 -1.82; Al 0.67 -2.67 0.72; Al 1.97 1.96 0.72; Al -0.01 0.01 2.90; Al -2.70 0.77 0.76; Cu 0.83 2.40 -1.68; Cu -1.66 -1.97 -1.80; Cu -2.95 0.21 -1.69; O 2.15 -2.20 1.52; Cu -1.74 2.38 -1.80; O 0.82 2.98 1.54; O -3.01 -0.75 1.55; Al 2.54 -0.71 2.43; Al -1.91 -1.83 2.46; Al -0.66 2.58 2.45; O 1.16 -1.06 3.69; O 0.34 1.55 3.69; O -1.51 -0.45 3.70; O 3.98 -0.25 1.46; Cu 0.84 1.03 -4.05; Cu -0.47 -1.28 -4.05; O -2.27 -3.30 1.51; Cu 3.36 -1.91 -1.92; O -3.63 1.97 1.54; Cu 1.06 4.32 -0.02; Cu -4.44 -0.97 -0.02; Cu 2.04 -1.17 -3.90; Cu 3.19 -3.26 -0.01; Cu -0.40 -4.11 -2.02; Cu -1.84 1.06 -4.09; O 2.90 0.65 3.68; O -0.91 -2.83 3.69; O -2.02 2.22 3.69; Cu -0.48 3.14 -3.87; Cu -2.95 -1.17 -3.94; Cu 4.66 0.17 -2.02; Cu -4.25 2.43 -1.90; Cu 3.34 0.99 -3.96; Al 5.03 -1.44 0.74; Cu 0.81 -3.39 -3.98; Al 3.14 -3.25 2.79; Al 1.90 1.84 4.62; Al 0.63 -2.55 4.63; Al -2.54 0.75 4.63; Al -4.42 -1.08 2.79; O 3.51 -1.73 3.70; O -3.28 -2.15 3.71; O -0.25 3.92 3.71; Cu 2.06 3.17 -3.95; Cu -1.77 -3.40 -3.95; O -4.08 0.45 3.72; O -5.38 0.00 1.54; O 4.56 -2.94 1.51; Al 2.54 -0.72 5.07; Al -1.90 -1.82 5.08; Al -0.64 2.57 5.07; Cu -5.51 0.24 -1.83; Al -5.08 1.49 2.50; Cu -4.29 0.99 -3.91; Cu -3.02 3.20 -3.95; O 1.48 0.47 5.90; Cu 0.76 -0.44 -6.04; O -1.14 1.06 5.90; O -0.34 -1.51 5.91; Cu 4.59 -1.22 -3.99; Cu -0.51 1.75 -6.04; Cu -1.77 -0.45 -6.05; Cu 5.83 -1.97 -1.82; Cu 2.05 1.75 -6.04; O -4.67 2.84 3.72; Cu -0.51 -2.66 -6.05; O 2.02 -2.22 5.92; O 0.92 2.87 5.91; O -2.93 -0.62 5.92; Cu 2.01 -2.61 -6.01; O -6.22 2.47 1.50; Cu 3.28 -0.44 -6.01; Al 0.01 0.00 6.96; Al 5.05 -1.45 4.62; Cu -3.08 1.77 -6.05; O 0.22 -3.90 5.92; O 3.28 2.15 5.91; O -3.50 1.78 5.93; Cu 0.75 3.92 -5.99; O 4.09 -0.41 5.91; Al -5.06 1.47 5.08; Cu -4.28 -0.44 -6.00; O -6.45 1.14 3.72; Al 1.90 1.83 7.19; Al -2.51 0.74 7.20; Al 0.64 -2.56 7.20; Cu 4.55 -2.65 -6.01; O 4.64 -2.81 5.92; Cu -0.54 0.30 -8.10; O 0.46 1.38 8.10; O -1.40 -0.28 8.12; O 0.96 -1.09 8.14; Al -4.42 -1.08 6.97; Al -1.26 -4.37 6.97; Cu 2.00 0.31 -8.08; Al 3.16 -3.28 6.98; Cu 0.73 -1.88 -8.09; Al 7.57 -2.18 2.78; Cu 5.82 -0.44 -6.01; Cu -5.57 1.74 -6.03; Cu 0.73 2.50 -8.07; Cu -1.80 -1.89 -8.08; Cu -1.80 2.50 -8.08; Cu -3.07 0.31 -8.09; O 3.01 0.81 8.10; O -2.18 2.22 8.12; O -0.80 -3.01 8.12; O 6.44 -1.13 5.92; Cu 3.25 -1.89 -8.07; Al 5.05 -1.45 7.20; O 2.23 3.30 8.10; O 1.75 -3.58 8.12; O -3.94 0.28 8.14; Al -1.89 -1.82 8.67; Al 2.53 -0.71 8.67; Al -0.61 2.56 8.67; Cu -0.54 -4.08 -8.08; O 3.61 -1.90 8.12; Cu 4.52 0.31 -8.07; Cu -4.33 2.51 -8.09; O 5.39 0.02 8.12; Cu -5.58 0.30 -8.08; Cu 5.79 -1.89 -8.07; Al -5.06 1.45 8.67; Cu 0.70 1.05 -10.13; Cu -0.57 -1.13 -10.15; Cu -1.83 1.07 -10.12; Cu 1.96 -1.13 -10.15; O 6.17 -2.46 8.14; Cu -3.09 -1.14 -10.14; Cu -0.55 3.25 -10.15; Cu 0.71 -3.32 -10.13; Cu 3.24 1.05 -10.12; Cu -0.66 0.36 10.73; Cu 1.97 3.25 -10.12; Cu -1.82 -3.32 -10.14; Cu 0.65 -1.77 10.73; Cu -3.09 3.25 -10.14; Cu -4.36 1.05 -10.15; Cu 1.95 0.38 10.94; Cu 4.49 -1.15 -10.11; Cu -3.21 0.36 10.73; Cu 0.63 2.52 10.94; Cu -1.90 2.54 10.88; Cu -1.89 -1.82 11.06; Cu -0.61 -3.97 10.73; Cu 3.19 -1.82 10.88; Cu 4.46 0.34 10.73; Cu -4.43 2.58 10.88; Cu 0.64 -0.38 -12.21; Cu 5.73 -1.86 10.73; Cu -0.60 1.78 -12.17; Cu -1.87 -0.34 -12.17; Cu -5.71 0.41 10.94; Cu 1.94 1.81 -12.13; Cu -0.55 -2.58 -12.18; Cu 3.23 -0.37 -12.17; Cu 1.94 -2.56 -12.19; Cu -3.14 1.80 -12.20; Cu 0.69 4.02 -12.21; Cu -4.37 -0.41 -12.21; Cu 4.48 -2.58 -12.20; Cu 5.70 -0.42 -12.16; Cu -5.66 1.83 -12.16"}, "run_times": ["relaxations with the learned potential PET-MAD, which propose the guest's sites, 3 runs (108 to 175 atoms): 149 to 425 s each on 16 vCPUs (AMD EPYC, Intel Xeon).", "r²SCAN relaxation, 5 runs (108 to 175 atoms): 102 to 484 s each on 8 vCPUs (AMD EPYC, AMD EPYC 9755, Intel Xeon).", "r²SCAN single point, with a search for lower electronic states, in the DFT code, 2 runs (108 to 175 atoms): 44 to 92 s each on one H200.", "r²SCAN single point, with a search for lower electronic states, in the DFT code, 7 runs (108 to 176 atoms): 861 to 3,049 s each on 16 vCPUs (AMD EPYC, Intel Xeon, Intel Xeon 6975P-C).", "PBEsol stresses of the perfect crystal, for its lattice, in the DFT code (1 atoms): 4 s on 16 vCPUs (AMD EPYC).", "PBEsol single point, with a search for lower electronic states, in the DFT code (108 atoms): 348 s on 16 vCPUs (Intel Xeon).", "PBEsol single point, with a search for lower electronic states, in the DFT code, 3 runs (108 to 175 atoms): 24 to 65 s each on one H200.", "RPBE stresses of the perfect crystal, for its lattice, in the DFT code (1 atoms): 5 s on 16 vCPUs (AMD EPYC).", "RPBE single point, with a search for lower electronic states, in the DFT code (108 atoms): 547 s on 16 vCPUs (Intel Xeon).", "RPBE single point, with a search for lower electronic states, in the DFT code, 2 runs (108 to 175 atoms): 30 to 33 s each on one H200.", "r²SCAN relaxation, 8 runs (175 to 176 atoms): 227 to 1,041 s each on 16 vCPUs (AMD EPYC, Intel Xeon, Intel Xeon 6975P-C).", "PBEsol single point, with a search for lower electronic states, in the DFT code, 5 runs (175 atoms): 35 to 70 s each on one H100.", "RPBE single point, with a search for lower electronic states, in the DFT code, 6 runs (175 atoms): 35 to 75 s each on one H100.", "r²SCAN relaxation (175 atoms): 19 s on one H200.", "r²SCAN relaxation, 8 runs (175 atoms): 16 to 41 s each on one H100.", "r²SCAN single point, with a search for lower electronic states, in the DFT code, 6 runs (175 atoms): 85 to 99 s each on one H100."]}